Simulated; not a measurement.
{"material": "amorphous SiO₂/largely crystalline HfO₂ with an oxide layer of 75% La and 25% Mg", "family": "dipole layers between amorphous silica and largely crystalline hafnia", "design": {"dopant": "La", "codopant": "Mg", "share": 25}, "added_cations_1e14_per_cm2": {"La": 5.44, "Mg": 1.81}, "method": "Learned potentials made this structure. NEP89 quenched the two films, and PET-MAD relaxed them, and then, with every mass set to 25 u, melted the middle of the stack at 5000 K, held it at 3200 K for 4.5 ps, cooled it to 1400 K in 9 ps and then to 100 K, and relaxed it. r²SCAN at 500 eV (PAW, Γ point, dipole correction) then relaxed it for up to 12 steps, towards 0.12 eV/Å. Atoms tagged 0 stayed where the potentials put them, and those tagged 2 moved as one body. The undoped stacks' and crystalline oxides' values were calculated beforehand in the DFT code, with the same PAW files. A threshold shift is the vacuum step of a blank, which is the same stack with a layer of HfO₂, less this stack's.", "check_against_measurements": "This method missed its check: for six elements, differences between mean shifts were 0.32 V off, where 0.25 was allowed and predicting no change gives 0.44. That supports a large change's direction, and not its size. The other quantities are unchecked.", "limits": "There is no silicon channel, gate metal or fixed charge, and the layer was put at the interface by hand. The potentials have no explicit long-range electrostatics. PET-MAD's energies favour large dipoles more than r²SCAN's do, so it probably exaggerates differences between layers. The slab's free faces can set its gap. The melt's height is fixed by an assumed volume for each oxide, which the added thickness mostly repeats.", "note": "This is one small glass. Its step scatters from glass to glass by 0.6 to 1.2 V, depending on the layer, so only the mean of many is a prediction. A state's shares are as the DFT code divides it among the atoms, and another division would give other shares.", "zero_of_the_shifts": "The blank only adds HfO₂ to HfO₂, which should shift nothing, yet its vacuum step lies 0.26 ± 0.05 V from that of the stack with no layer, for an unknown cause. So the zero of these shifts is unsure by about that much, and those from the blank were mostly more negative than the measured ones.", "threshold_shift_of_all_cells_V": {"mean": -0.544, "standard_error": 0.069, "cells": 126, "mean_from_the_stack_with_no_layer": -0.279}, "r2SCAN": {"vacuum_step_hafnia_less_silica_eV": -1.272, "slab_gap_eV": 4.15, "highest_filled_state_shares": {"O": 0.94, "Si": 0.04, "Hf": 0.0, "La": 0.01, "Mg": 0.02}, "lowest_empty_state_shares": {"O": 0.4, "Si": 0.0, "Hf": 0.6, "La": 0.0, "Mg": 0.0}, "threshold_shift_V": 0.296, "largest_force_left_eV_per_angstrom": 0.962, "dopants": {"La": {"effective_coordination_number": 5.3, "oxygen_bond_angstrom": 2.435, "share_of_its_oxygens_on_Si": 0.73, "share_of_its_oxygens_on_Hf": 0.36}, "Mg": {"effective_coordination_number": 3.83, "oxygen_bond_angstrom": 2.029, "share_of_its_oxygens_on_Si": 0.75, "share_of_its_oxygens_on_Hf": 0.5}}, "Si_O_Si_bridges": 39, "oxygens_on_one_Si": 19, "O_O_bonds": 0}, "structure_from_the_learned_potentials": {"cell_angstrom": [10.5, 10.5, 29.0], "elements": "O O O O O O Si O Si Si Si O O O O O Si Si Si O O O O O O Si Si Si O O O Si O O O O Si O O O O Si O O O O Si Si O O Si Si O O Si O O O O O Si Si Si Si O O O Si O O O Si O O Hf O O Hf O Hf O O O Hf O Hf O O O O Hf O Hf Hf Hf Hf O O O O O O Hf O O O Hf O Hf O O O O Hf O O Hf Hf O O O Hf O O Hf O Hf O O O Hf Hf O O O Hf Hf O O O O Hf O O O O O O La La O Mg La La O Mg O La O O La O O", "tags": "1011100110110100010100100110001000010111100100001000111100111110010101012111221222212211122121112112112221111211222212122112211221112212211122211111111111111111111", "positions_angstrom": [[7.898, 2.861, 9.626], [5.072, 6.774, 6.474], [6.699, 5.249, 9.496], [8.799, 4.474, 14.107], [0.273, 7.982, 11.446], [7.881, 7.636, 6.137], [1.552, 8.604, 6.479], [6.392, 8.731, 13.147], [3.253, 5.806, 9.742], [4.148, 9.952, 6.312], [6.717, 7.282, 12.556], [1.616, 6.224, 9.732], [2.979, 3.093, 6.381], [0.271, 7.573, 14.06], [3.766, 5.393, 8.204], [9.77, 1.144, 8.568], [4.413, 2.364, 6.613], [3.708, 9.632, 16.459], [8.202, 1.289, 8.972], [3.711, 4.574, 10.628], [1.189, 4.68, 7.963], [5.832, 3.13, 6.305], [1.71, 9.833, 12.598], [2.469, 7.542, 7.344], [9.342, 5.638, 5.416], [0.779, 6.983, 12.62], [7.544, 1.67, 15.402], [9.357, 4.074, 5.862], [6.7, 7.83, 8.328], [0.802, 9.751, 7.343], [8.039, 4.53, 11.653], [0.252, 5.694, 8.824], [4.373, 0.968, 5.764], [9.897, 6.681, 7.824], [2.63, 5.498, 5.881], [6.876, 7.48, 10.912], [3.447, 0.871, 8.766], [5.093, 8.718, 16.41], [0.661, 10.037, 10.024], [8.013, 0.122, 15.011], [8.166, 6.747, 13.042], [7.42, 2.819, 6.584], [1.883, 1.278, 8.582], [10.461, 5.576, 12.365], [0.444, 3.66, 5.774], [4.423, 2.023, 8.201], [1.805, 4.212, 6.506], [0.62, 0.262, 8.582], [5.506, 6.281, 12.924], [3.784, 10.035, 7.904], [9.432, 7.019, 6.283], [6.34, 7.835, 6.751], [4.826, 0.142, 12.475], [9.572, 5.01, 9.676], [6.14, 6.904, 9.618], [6.716, 2.264, 14.142], [8.34, 2.939, 5.176], [7.462, 1.465, 7.518], [4.501, 6.988, 9.896], [3.65, 0.982, 10.372], [4.245, 1.51, 11.855], [8.923, 5.352, 12.776], [9.797, 3.822, 15.218], [3.541, 6.37, 6.929], [8.438, 3.956, 7.26], [7.608, 0.289, 10.023], [2.795, 9.296, 5.606], [8.106, 4.411, 10.028], [5.598, 9.187, 6.186], [9.661, 10.25, 12.364], [0.24, 7.899, 5.74], [0.449, 9.606, 11.587], [7.787, 2.975, 21.805], [8.881, 6.498, 18.253], [2.266, 6.449, 19.694], [8.925, 2.512, 15.677], [7.786, 9.976, 21.806], [3.948, 1.221, 22.303], [9.074, 3.002, 18.258], [1.283, 6.47, 23.398], [7.831, 1.223, 23.763], [10.315, 6.472, 22.004], [10.314, 2.972, 22.006], [7.735, 2.83, 19.718], [2.578, 4.721, 23.774], [1.283, 2.97, 23.398], [3.677, 8.167, 20.171], [1.244, 1.41, 19.808], [8.96, 1.131, 20.044], [7.83, 4.723, 23.761], [6.538, 2.97, 23.392], [3.511, 6.479, 17.998], [9.2, 4.721, 22.29], [2.382, 3.083, 19.654], [4.708, 4.775, 17.835], [7.47, 9.964, 19.695], [0.137, 1.221, 23.818], [6.05, 6.279, 18.399], [1.143, 8.156, 19.946], [5.391, 1.22, 23.824], [8.374, 9.5, 17.946], [0.784, 1.023, 16.377], [1.284, 9.97, 23.398], [0.136, 4.722, 23.82], [2.537, 6.474, 21.817], [6.123, 3.441, 18.594], [10.129, 4.798, 18.438], [8.645, 4.744, 20.123], [5.138, 1.499, 18.345], [10.313, 9.97, 22.007], [4.006, 0.727, 16.555], [3.737, 1.173, 19.96], [5.061, 9.971, 22.011], [6.537, 6.47, 23.392], [2.578, 1.224, 23.775], [5.39, 8.22, 23.823], [4.911, 8.076, 18.554], [9.201, 1.221, 22.291], [1.107, 3.211, 17.956], [2.536, 2.975, 21.815], [7.788, 6.475, 21.805], [7.597, 6.61, 19.728], [1.078, 4.735, 19.973], [2.578, 8.223, 23.772], [3.95, 8.22, 22.301], [8.887, 8.246, 20.188], [10.12, 8.226, 18.402], [5.39, 4.72, 23.823], [7.83, 8.222, 23.76], [10.058, 4.939, 16.377], [2.146, 9.956, 19.708], [10.48, 1.469, 18.184], [0.136, 8.22, 23.82], [5.062, 2.971, 22.011], [3.648, 2.975, 18.015], [6.538, 9.97, 23.393], [9.201, 8.221, 22.29], [2.37, 6.792, 12.83], [6.457, 1.28, 19.908], [6.369, 8.214, 20.01], [5.062, 6.47, 22.009], [3.948, 4.72, 22.302], [2.536, 9.977, 21.816], [3.714, 4.756, 20.039], [4.406, 4.421, 15.884], [0.463, 10.044, 18.576], [0.123, 8.34, 16.47], [0.902, 6.45, 18.119], [5.225, 4.016, 13.455], [7.262, 0.291, 12.368], [5.509, 2.494, 11.422], [5.126, 3.54, 9.822], [2.517, 2.488, 15.727], [0.031, 9.905, 14.744], [6.679, 1.412, 16.772], [6.896, 9.849, 16.608], [3.518, 2.365, 13.048], [1.432, 6.669, 15.825], [2.747, 9.118, 15.262], [0.775, 3.49, 14.695], [3.785, 8.638, 13.102], [3.124, 9.292, 17.975], [5.772, 9.992, 18.417]]}, "structure_after_r2SCAN": {"cell_angstrom": [10.5, 10.5, 29.0], "elements": "O O O O O O Si O Si Si Si O O O O O Si Si Si O O O O O O Si Si Si O O O Si O O O O Si O O O O Si O O O O Si Si O O Si Si O O Si O O O O O Si Si Si Si O O O Si O O O Si O O Hf O O Hf O Hf O O O Hf O Hf O O O O Hf O Hf Hf Hf Hf O O O O O O Hf O O O Hf O Hf O O O O Hf O O Hf Hf O O O Hf O O Hf O Hf O O O Hf Hf O O O Hf Hf O O O O Hf O O O O O O La La O Mg La La O Mg O La O O La O O", "tags": "1011100110110100010100100110001000010111100100001000111100111110010101012111221222212211122121112112112221111211222212122112211221112212211122211111111111111111111", "positions_angstrom": [[7.895, 2.805, 9.605], [5.072, 6.774, 6.474], [6.775, 5.181, 9.428], [9.296, 4.077, 13.825], [0.328, 7.789, 11.273], [7.881, 7.636, 6.137], [1.552, 8.604, 6.479], [6.636, 8.382, 13.159], [3.307, 5.804, 9.944], [4.148, 9.952, 6.312], [7.03, 6.96, 12.541], [1.546, 6.176, 9.704], [2.979, 3.093, 6.381], [1.423, 6.983, 13.527], [3.766, 5.393, 8.204], [9.77, 1.144, 8.568], [4.413, 2.364, 6.613], [4.269, 8.998, 16.097], [8.202, 1.289, 8.972], [3.798, 4.411, 10.523], [1.189, 4.68, 7.963], [5.832, 3.13, 6.305], [2.013, 9.476, 12.333], [2.469, 7.542, 7.344], [9.342, 5.638, 5.416], [1.217, 6.59, 11.923], [8.092, 1.105, 15.147], [9.357, 4.074, 5.862], [6.7, 7.83, 8.328], [0.802, 9.751, 7.343], [8.14, 4.408, 11.597], [0.252, 5.694, 8.824], [4.373, 0.968, 5.764], [9.897, 6.681, 7.824], [2.63, 5.498, 5.881], [7.136, 7.292, 10.902], [3.447, 0.871, 8.766], [5.61, 8.033, 16.079], [0.749, 9.933, 9.938], [8.522, -0.439, 14.758], [8.536, 6.504, 13.037], [7.42, 2.819, 6.584], [1.883, 1.278, 8.582], [10.725, 5.279, 11.969], [0.444, 3.66, 5.774], [4.423, 2.023, 8.201], [1.805, 4.212, 6.506], [0.62, 0.262, 8.582], [5.854, 5.907, 12.842], [3.784, 10.035, 7.904], [9.432, 7.019, 6.283], [6.34, 7.835, 6.751], [5.126, -0.226, 12.095], [9.57, 4.962, 9.615], [6.29, 6.826, 9.597], [7.189, 1.708, 13.935], [8.34, 2.939, 5.176], [7.462, 1.465, 7.518], [4.708, 6.947, 9.908], [3.671, 0.894, 10.356], [4.509, 1.222, 11.728], [9.249, 5.102, 12.594], [10.322, 3.303, 14.834], [3.541, 6.37, 6.929], [8.438, 3.956, 7.26], [7.679, 0.177, 9.942], [2.795, 9.296, 5.606], [8.138, 4.349, 9.96], [5.598, 9.187, 6.186], [9.962, 10.021, 12.315], [0.24, 7.899, 5.74], [0.656, 9.383, 11.433], [8.316, 2.281, 21.403], [9.391, 5.814, 17.87], [2.779, 5.792, 19.318], [9.462, 1.985, 15.263], [8.316, 9.282, 21.404], [4.477, 0.528, 21.9], [9.592, 2.33, 17.862], [1.812, 5.776, 22.996], [8.36, 0.53, 23.36], [10.844, 5.778, 21.602], [10.843, 2.278, 21.604], [8.249, 2.149, 19.315], [3.107, 4.027, 23.372], [1.812, 2.276, 22.996], [4.188, 7.485, 19.778], [1.756, 0.706, 19.424], [9.497, 0.435, 19.62], [8.359, 4.029, 23.359], [7.067, 2.276, 22.99], [4.0, 5.826, 17.614], [9.73, 4.028, 21.888], [2.896, 2.39, 19.267], [5.205, 4.119, 17.503], [7.992, 9.289, 19.301], [0.666, 0.527, 23.416], [6.555, 5.605, 18.023], [1.645, 7.494, 19.567], [5.92, 0.526, 23.421], [8.894, 8.814, 17.548], [1.242, 0.405, 15.97], [1.813, 9.276, 22.996], [0.665, 4.028, 23.418], [3.066, 5.78, 21.414], [6.622, 2.803, 18.276], [10.646, 4.119, 18.088], [9.172, 4.055, 19.735], [5.661, 0.84, 17.995], [10.842, 9.277, 21.605], [4.613, 0.083, 16.177], [4.254, 0.498, 19.591], [5.59, 9.277, 21.608], [7.066, 5.776, 22.989], [3.107, 0.53, 23.373], [5.919, 7.526, 23.421], [5.44, 7.407, 18.165], [9.73, 0.527, 21.888], [1.616, 2.532, 17.596], [3.065, 2.282, 21.413], [8.317, 5.781, 21.403], [8.113, 5.926, 19.333], [1.606, 4.052, 19.609], [3.107, 7.529, 23.37], [4.479, 7.527, 21.899], [9.41, 7.559, 19.786], [10.623, 7.545, 18.0], [5.919, 4.027, 23.421], [8.359, 7.528, 23.358], [10.599, 4.335, 16.058], [2.66, 9.266, 19.312], [10.988, 0.794, 17.818], [0.665, 7.526, 23.418], [5.59, 2.277, 21.608], [4.164, 2.297, 17.64], [7.067, 9.276, 22.99], [9.73, 7.527, 21.888], [2.815, 6.47, 11.532], [6.985, 0.602, 19.554], [6.895, 7.54, 19.612], [5.591, 5.776, 21.607], [4.477, 4.027, 21.9], [3.065, 9.283, 21.414], [4.234, 4.08, 19.639], [4.824, 3.855, 15.544], [1.026, 9.349, 18.09], [0.534, 7.525, 16.019], [1.413, 5.784, 17.774], [5.784, 3.613, 13.349], [7.582, -0.142, 12.206], [5.661, 2.303, 11.272], [5.14, 3.405, 9.719], [3.015, 1.865, 15.334], [0.506, 9.247, 14.48], [7.276, 0.848, 16.539], [7.398, 9.199, 16.226], [3.944, 1.905, 13.104], [2.004, 5.921, 15.504], [3.28, 8.566, 14.901], [1.304, 3.047, 14.29], [4.078, 8.273, 12.657], [3.658, 8.652, 17.596], [6.302, 9.336, 18.042]]}, "run_times": ["melt and quench of 2 cells with the learned potential PET-MAD, 64 runs (163 atoms): 2,056 to 5,463 s each on 4 vCPUs (AMD EPYC, Intel Xeon).", "r²SCAN relaxation, 126 runs (163 atoms): 130 to 1,142 s each on 16 vCPUs (AMD EPYC, Intel Xeon).", "HSE06 single point, 4 runs (163 atoms): 418 to 1,018 s each on 16 vCPUs (AMD EPYC, Intel Xeon)."]}